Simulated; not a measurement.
{"formula": "LaCu2Ag2", "space_group": "I4/mmm", "property": "relaxed structure and formation energy", "method": {"name": "r²SCAN", "program": "dft", "known_error": "On alloys and other crystals with few anions or none in our tests, it missed measured formation enthalpies by 0.05 eV per atom and volumes by 1.5% on average. Its competing phases and elements may have used any of our builds. Put on one zero, their energies agreed within 0.13 meV per atom in nine of ten, but about one magnetic run in fifty ended in another state."}, "notes": ["A learned potential took the relaxation's first steps, and DFT finished it. No distortion of lower symmetry was looked for, except any that an order of spins or orbitals brings, so the crystal may be unstable against one.", "The hull is built from a list of measured and predicted phases of these elements, in the same method. Most of those were relaxed by a learned potential and then loosely by DFT, which in a few left the potential's cell as it was.", "In our tests the cohesive energies of 22 transition metals missed by 0.4 eV per atom on average, and a compound carries its elements' errors in proportion.", "The states at the Fermi level are averaged over about 0.1 eV.", "The formation energy is relative to double hcp La, fcc Cu and fcc Ag.", "Our list of phases has no other structure of this formula, so none was compared."], "values": {"formation_energy_eV_per_atom": -0.132, "energy_above_hull_meV_per_atom": 70, "cohesive_energy_eV_per_atom": 3.62, "band_gap_eV": 0.0, "states_at_fermi_level_per_eV_per_atom": 0.44, "unenhanced_sommerfeld_coefficient_mJ_per_K2_per_mol_of_atoms": 1.03, "density_g_per_cm3": 8.28, "volume_Å3_per_atom": 19.31, "magnetic_order": "none", "dimensions_of_bonding": 3, "is_polar": false, "nearest_neighbours_Å": {"Cu–Cu": 2.4, "Cu–Ag": 2.65, "La–Cu": 3.13}, "neighbours": {"La": "8 Cu at 3.13 Å and 8 Ag at 3.53 Å", "Cu": "1 Cu at 2.40 Å, 4 Ag at 2.65 Å and 4 La at 3.13 Å", "Ag": "4 Cu at 2.65 Å, 4 Ag at 2.90 Å and 4 La at 3.53 Å [distorted cuboctahedron]"}, "lowest_mixture_of_other_formulas": [{"formula": "LaCu5Ag", "space_group": "Pnma", "share_of_atoms": 0.56, "formation_energy_eV_per_atom": -0.145, "structure_is_by_analogy": true}, {"formula": "La14Ag51", "space_group": "P-6", "share_of_atoms": 0.226, "formation_energy_eV_per_atom": -0.253, "structure_is_from": "the Materials Project"}, {"formula": "LaAg2", "space_group": "Imma", "share_of_atoms": 0.214, "formation_energy_eV_per_atom": -0.3, "structure_is_from": "the Materials Project"}], "energy_above_that_mixture_meV_per_atom": 70}, "structure": {"cell": {"a": 4.095, "c": 11.515}, "sites": [["La", "2a", 0, 0, 0], ["Cu", "4e", 0, 0, 0.3958], ["Ag", "4d", 0, 0.5, 0.25]], "relaxed_in": "r²SCAN", "before_relaxation": {"source": "a calculated one from the Alexandria database", "space_group": "I4/mmm", "cell": {"a": 4.138, "c": 11.618}, "sites": [["La", "2a", 0, 0, 0], ["Cu", "4e", 0, 0, 0.3965], ["Ag", "4d", 0, 0.5, 0.25]]}}, "notes_on_the_results": {"notes": ["No lower state came from starting with parallel or opposed spins."]}, "run_times": {"relaxation_and_ground_state": ["The learned potential PET-MAD, first guess at the structure, which DFT may not use (5 atoms): 14 s on 4 vCPUs (AMD EPYC).", "r²SCAN single point, 10 runs: from 5 s (5 atoms, 400 k-points, light settings) to 16 s (10 atoms, 196 k-points, spin-polarised, light settings) on 4 vCPUs (AMD EPYC), summing to 91 s.", "r²SCAN single point (10 atoms, 288 k-points, spin-polarised, light settings): 9 s on 16 vCPUs (AMD EPYC).", "r²SCAN relaxation, 2 runs (5 atoms, 5 steps): 15 s (400 k-points) and 16 s (864 k-points) on 4 vCPUs (AMD EPYC).", "r²SCAN single point with band energies (5 atoms, 512 k-points, bands at 187 k-points): 12 s on 4 vCPUs (AMD EPYC).", "Together these used 12 vCPU-minutes."]}}